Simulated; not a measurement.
{"formula": "CaSnB12", "space_group": "Fm-3m", "property": "electric field gradients and quadrupole couplings", "method": {"name": "r²SCAN", "program": "dft", "known_error": "In our tests on 74 crystals, 83 quadrupole couplings of various elements lay typically 10% from the measured ones, and within 25% four times in five, though small ones can be far off."}, "notes": ["The gradients are for atoms at rest. Vzz is the tensor's principal value of largest size. A coupling is the size of eQVzz/h, for the isotope's tabulated quadrupole moment Q (Stone, IAEA, INDC(NDS)-0833, 2021).", "Spin–orbit coupling is left out, which can move the gradients at and beside Sn. In our tests it moved some heavy elements' by next to nothing, and Bi's in Bi₂Se₃ by over half."], "caution": "The crystal's structure or ground state is in some doubt; see the notes after the results.", "structure": {"cell": {"a": 8.333}, "sites": [["Ca", "4a", 0, 0, 0], ["Sn", "4b", 0.5, 0.5, 0.5], ["B", "48g", 0.1011, 0.25, 0.25]], "relaxed_in": "r²SCAN", "starting_structure": "a calculated one from the Alexandria database"}, "values": {"sites": {"Ca": {"Vzz_1e21_V_per_m2": 0.0}, "Sn": {"Vzz_1e21_V_per_m2": 0.0}, "B": {"Vzz_1e21_V_per_m2": -1.29, "asymmetry": 0.03, "Vzz_axis": "along ⟨100⟩ (towards a neighbouring B)", "isotope": "11B", "quadrupole_coupling_size_MHz": 1.26, "highest_NQR_line_MHz": 0.632}}}, "ground_state": {"method": "r²SCAN", "program": "dft", "energy_above_hull_meV_per_atom": 104, "magnetic_order": "none"}, "notes_on_the_results": {"notes": ["Among the atoms of B, Vzz lies along 3 different directions.", "By Löwdin's projections, B's p orbital along the axis of Vzz holds 0.94 electrons, and the two across it 0.77 each on average. These counts move charge from anions to cations, so they compare only between sites with like neighbours, and to about 0.03 electron. In our tests an imbalance of under 0.2 electron followed the gradient poorly.", "The remaining notes are on the crystal's structure and ground state.", "In r²SCAN, a gap as narrow as this crystal's is often half the real one, or less."]}, "run_times": {"this_property": ["r²SCAN single point with electric field gradients (14 atoms, 7×7×7 k-mesh): 5 s on 4 vCPUs (Intel Xeon).", "r²SCAN single point (14 atoms, 7×7×7 k-mesh): 7 s on 4 vCPUs (Intel Xeon).", "Together these used 48 vCPU-seconds."]}}